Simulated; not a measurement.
{"material": "ZrSi on GaP(001)", "family": "semiconductors under one contact", "design": {"semiconductor": "GaP", "face": "(001)", "contact": "ZrSi"}, "name": "ZrSi on GaP(001)", "semiconductor": "GaP", "semiconductor_face": "(001)", "contact": "ZrSi", "contact_structure": "FeB type", "contact_space_group": "Pnma", "spin": "none, so any magnetic order is left out", "terminating_element": null, "segregated_element": null, "method": "Periodic cells of alternating semiconductor and contact, each with two interfaces and its own orientation of the contact, which takes the strain. The learned potential PET-MAD chose each cell's endings and arrangement. Our DFT code then relaxed all but the semiconductor's middle in r²SCAN (PAW, 480 eV). A barrier joins r²SCAN's Fermi level to the bulk's HSE06 band edges through the electrostatic potential in that middle, with spin–orbit coupling in the valence edge. It and the interface energy are means of the cell's two interfaces. The interface energy is against the bulk semiconductor and the strained contact, whose strain energy is the learned potential's, at the chemical potentials given, which are in the middle of any range that is left free, and against the pure element for any added atoms. That with no reservoir has each cell at the potentials that favour it least, of those that the two crystals allow. A relaxation has settled once its forces are under 0.12 eV/Å and the next step promises under 0.03 eV, or once they are under 0.35 eV/Å and two steps have gained under 0.03 eV.", "check_against_measurements": {"summary": "The calculated electron barriers were compared with 84 published values, for cleanly laid metals and a few silicides on 16 semiconductors, and their difference between two semiconductors under one contact was 0.42 eV off (root mean square), or 0.38 eV without two partly finished cases. Diamond, SiC, GaN and ZnO were then set aside, as their barriers had been 0.6 to 1.2 eV off in separate checks of changing the contact, and on the other eleven it was 0.30 eV off, against 0.58 eV for predicting none, with barriers that were 0.16 eV too low on average, and nearly 0.4 eV on ZnS, ZnTe and CdTe. The difference between two contacts on one III–V crystal was worse than predicting none, and so was that between two nitrides or other such compounds on Si or Ge. On Ge, counting a later comparison, six of the seven contacts that were calculated under 0.35 eV measure 0.49 to 0.60. The ordered alloys, InAs, GaSb, AlSb, AlP, BP, BAs, BeTe, CdSe, the polar faces of CdS, compound contacts on any of these but Si and Ge, hole barriers, interface energies and the effect of changing the face are unchecked.", "properties": {"electron barrier": {"bar": "missed, with an error in a change of 0.42 eV, against a bar of 0.40 and 1.50 for predicting no change, once two partly finished cases are counted", "least_change_taken_as_resolved": "0.45 eV"}}, "failed": {"a barrier's change between two contacts on one III–V crystal": "an error in a change of 0.22 eV, against a bar of 0.40 and 0.17 for predicting no change", "a barrier's change between two nitrides or other such compounds on Si or Ge": "an error in a change of 0.36 eV, against a bar of 0.40 and 0.26 for predicting no change"}}, "notes": ["every interface is clean and at 0 K; the search lets the outer 3 to 4 Å of each crystal mix, which for a reactive metal can take up most or all of the contact, as that may be only 11 Å thick", "the search is short and can miss the lowest arrangement, and the barriers have no image lowering or band bending", "the k-mesh is shifted to leave out the zone's centre, so states at a band's very edge aren't sampled; a negative barrier means that the Fermi level lies in the band, and its size is rough", "VASP supplied the band edges' small steps from the k-mesh to the true extrema, and the spin–orbit shift"], "caution": "Some of these results are doubtful; see the notes after them.", "electron_barrier_eV": 1.05, "hole_barrier_eV": 1.19, "hse06_band_gap_eV": 2.23, "interface_energy_J_per_m2": 0.84, "interface_energy_with_no_reservoir_J_per_m2": 1.95, "values_are": "means over the cells", "cells_without_a_result": 0, "barrier_standard_error_eV": 0.23, "barrier_standard_error_is": "from these cells' scatter", "chemical_potentials_against_the_elements_eV": {"Ga": -0.53, "P": -0.53, "Zr": -0.99, "Si": -0.99}, "cells": [{"contact_face": "(100)", "contact_strains_percent": [2.5, -4.2], "area_angstrom2": 59.4, "formula": "Ga33P36Si24Zr32", "electron_barrier_eV": 0.81, "hole_barrier_eV": 1.42, "interface_energy_J_per_m2": 0.77, "rough_electron_barriers_at_the_semiconductors_upper_and_lower_faces_from_the_field_in_its_middle_eV": [0.72, 0.91], "k_mesh": [6, 4, 1], "largest_force_eV_per_angstrom": 0.111, "relaxation_settled": true, "thickest_mixed_layer_angstrom": 1.6, "contact_atoms": 56, "contact_atoms_over_3.6_angstrom_from_the_semiconductors": 38, "structure_from_the_learned_potential": {"lattice_angstrom": [[3.854, 3.854, 0.0], [-7.707, 7.707, 0.0], [0.103, 3.897, 40.381]], "species": ["Si", "Si", "Si", "Si", "Si", "Si", "Zr", "Zr", "Zr", "Zr", "Zr", "Zr", "P", "P", "Ga", "P", "P", "Zr", "Ga", "Ga", "Ga", "Ga", "P", "P", "P", "P", "Ga", "Ga", "Ga", "Ga", "P", "P", "P", "P", "Ga", "Ga", "Ga", "Ga", "P", "P", "P", "P", "Ga", "Ga", "Ga", "Ga", "P", "P", "P", "P", "Ga", "Ga", "Ga", "Ga", "P", "P", "P", "P", "Ga", "Ga", "Ga", "Ga", "P", "P", "P", "P", "Ga", "Ga", "Ga", "Ga", "P", "P", "P", "P", "Ga", "Ga", "Ga", "Ga", "Zr", "P", "P", "P", "P", "Zr", "Zr", "Zr", "Zr", "Zr", "Zr", "Si", "Si", "Si", "Si", "Si", "Si", "Zr", "Zr", "Zr", "Zr", "Zr", "Zr", "Si", "Si", "Si", "Si", "Si", "Si", "Zr", "Zr", "Zr", "Zr", "Zr", "Zr", "Si", "Si", "Si", "Si", "Si", "Si", "Zr", "Zr", "Zr", "Zr", "Zr", "Zr"], "cartesian_positions_angstrom": [[-0.406, 6.058, -14.513], [-2.981, 8.626, -14.545], [2.127, 3.49, -14.542], [-4.504, 4.5, -13.879], [-7.152, 7.08, -13.903], [-1.956, 1.941, -13.83], [-0.096, 3.79, -13.035], [-2.663, 6.396, -13.014], [-5.297, 8.906, -13.126], [-5.861, 5.766, -11.952], [-3.225, 3.237, -11.786], [3.066, 4.371, -11.797], [-1.27, 5.242, -11.218], [1.158, 2.341, -11.23], [-3.969, 7.758, -11.027], [-3.778, 9.962, -10.048], [-3.93, 5.477, -10.155], [-0.02, 3.821, -9.594], [-1.962, 1.912, -9.232], [-5.768, 5.796, -8.72], [-1.98, 5.778, -8.826], [-5.753, 9.605, -8.818], [1.864, 3.94, -7.542], [-1.886, 3.755, -7.539], [-5.754, 7.734, -7.442], [-1.932, 7.678, -7.481], [3.841, 3.866, -6.139], [-0.006, 3.853, -6.088], [-3.849, 3.84, -6.136], [-3.836, 7.711, -6.088], [0.0, 1.927, -4.769], [0.0, 5.781, -4.769], [-3.854, 5.781, -4.769], [-3.854, 9.634, -4.769], [-1.927, 9.634, -3.406], [1.927, 1.927, -3.406], [-1.927, 1.927, -3.406], [-1.927, 5.781, -3.406], [-5.781, 7.708, -2.044], [1.927, 3.854, -2.044], [-1.927, 3.854, -2.044], [-1.927, 7.708, -2.044], [-3.854, 3.854, -0.681], [-3.854, 7.708, -0.681], [3.854, 3.854, -0.681], [0.0, 3.854, -0.681], [-3.854, 5.781, 0.681], [-3.854, 9.634, 0.681], [0.0, 1.927, 0.681], [0.0, 5.781, 0.681], [-1.927, 1.927, 2.044], [-1.927, 5.781, 2.044], [-5.781, 5.781, 2.044], [-5.781, 9.634, 2.044], [-1.927, 3.854, 3.406], [-1.927, 7.708, 3.406], [-5.781, 7.708, 3.406], [1.927, 3.854, 3.406], [3.854, 3.854, 4.769], [0.0, 3.854, 4.769], [0.0, 7.708, 4.769], [-3.854, 7.708, 4.769], [-0.022, 1.927, 6.135], [0.008, 5.774, 6.152], [-3.862, 5.786, 6.152], [-3.834, 9.633, 6.134], [1.926, 1.93, 7.42], [-1.927, 5.782, 7.482], [-1.935, 9.611, 7.515], [-1.919, 1.951, 7.517], [-1.962, 3.874, 8.884], [-1.892, 7.688, 8.885], [-5.853, 7.74, 8.859], [2.006, 3.82, 8.863], [-3.83, 7.547, 10.137], [-0.025, 4.014, 10.138], [0.0, 7.702, 10.277], [-3.843, 11.552, 10.53], [-5.776, 9.635, 10.814], [-4.187, 5.79, 11.61], [0.319, 5.767, 11.629], [0.481, 3.124, 12.421], [-4.348, 8.41, 12.43], [2.545, 5.088, 13.03], [-6.4, 6.455, 13.035], [-3.84, 3.869, 13.221], [-0.669, 4.538, 14.169], [-3.184, 7.009, 14.185], [1.911, 1.909, 14.249], [0.052, 0.054, 15.071], [-2.452, 2.63, 15.113], [-5.106, 5.217, 15.125], [1.577, 4.17, 15.704], [-3.547, 9.289, 15.712], [-0.95, 6.742, 15.721], [-2.846, 4.861, 16.672], [-5.419, 7.426, 16.667], [-0.272, 2.285, 16.676], [0.37, 5.5, 17.741], [-2.207, 8.07, 17.738], [-4.777, 10.638, 17.721], [-1.618, 3.515, 18.697], [-4.192, 6.086, 18.697], [0.945, 0.94, 18.698], [-1.861, 5.846, 19.292], [-4.431, 8.418, 19.291], [0.712, 3.274, 19.294], [-3.848, 3.858, 20.253], [-6.416, 6.426, 20.256], [-1.277, 1.289, 20.257], [-0.635, 4.502, 21.315], [-3.203, 7.071, 21.314], [-5.77, 9.635, 21.317], [-2.506, 2.638, 22.28], [-5.067, 5.206, 22.281], [0.069, 0.062, 22.282], [-0.982, 6.732, 22.876], [-3.542, 9.293, 22.881], [1.589, 4.156, 22.872], [-2.844, 4.871, 23.84], [-5.402, 7.426, 23.838], [-0.281, 2.288, 23.825], [0.351, 5.497, 24.892], [-2.193, 8.072, 24.918], [-4.782, 10.628, 24.898]]}, "structure_relaxed_in_r2scan": {"lattice_angstrom": [[3.854, 3.854, 0.0], [-7.707, 7.707, 0.0], [0.103, 3.908, 40.387]], "species": ["Si", "Si", "Si", "Si", "Si", "Si", "Zr", "Zr", "Zr", "Zr", "Zr", "Zr", "P", "P", "Ga", "P", "P", "Zr", "Ga", "Ga", "Ga", "Ga", "P", "P", "P", "P", "Ga", "Ga", "Ga", "Ga", "P", "P", "P", "P", "Ga", "Ga", "Ga", "Ga", "P", "P", "P", "P", "Ga", "Ga", "Ga", "Ga", "P", "P", "P", "P", "Ga", "Ga", "Ga", "Ga", "P", "P", "P", "P", "Ga", "Ga", "Ga", "Ga", "P", "P", "P", "P", "Ga", "Ga", "Ga", "Ga", "P", "P", "P", "P", "Ga", "Ga", "Ga", "Ga", "Zr", "P", "P", "P", "P", "Zr", "Zr", "Zr", "Zr", "Zr", "Zr", "Si", "Si", "Si", "Si", "Si", "Si", "Zr", "Zr", "Zr", "Zr", "Zr", "Zr", "Si", "Si", "Si", "Si", "Si", "Si", "Zr", "Zr", "Zr", "Zr", "Zr", "Zr", "Si", "Si", "Si", "Si", "Si", "Si", "Zr", "Zr", "Zr", "Zr", "Zr", "Zr"], "cartesian_positions_angstrom": [[-0.403, 6.05, -14.578], [-2.975, 8.613, -14.618], [2.133, 3.477, -14.619], [-4.504, 4.498, -13.921], [-7.149, 7.061, -13.957], [-1.972, 1.928, -13.836], [-0.087, 3.768, -13.121], [-2.654, 6.402, -13.106], [-5.285, 8.873, -13.218], [-5.869, 5.776, -12.013], [-3.294, 3.274, -11.788], [3.096, 4.312, -11.833], [-1.306, 5.156, -11.321], [1.204, 2.364, -11.33], [-3.93, 7.778, -11.058], [-3.738, 9.954, -10.021], [-3.962, 5.551, -10.105], [-0.029, 3.787, -9.715], [-2.031, 1.921, -9.22], [-5.774, 5.803, -8.655], [-1.961, 5.787, -8.858], [-5.728, 9.613, -8.84], [1.887, 3.933, -7.544], [-1.902, 3.765, -7.548], [-5.751, 7.762, -7.414], [-1.934, 7.664, -7.452], [3.835, 3.864, -6.15], [-0.002, 3.851, -6.136], [-3.837, 3.842, -6.15], [-3.836, 7.71, -6.082], [0.0, 1.927, -4.769], [0.0, 5.781, -4.769], [-3.854, 5.781, -4.769], [-3.854, 9.634, -4.769], [-1.927, 9.634, -3.406], [1.927, 1.927, -3.406], [-1.927, 1.927, -3.406], [-1.927, 5.781, -3.406], [-5.781, 7.708, -2.044], [1.927, 3.854, -2.044], [-1.927, 3.854, -2.044], [-1.927, 7.708, -2.044], [-3.854, 3.854, -0.681], [-3.854, 7.708, -0.681], [3.854, 3.854, -0.681], [0.0, 3.854, -0.681], [-3.854, 5.781, 0.681], [-3.854, 9.634, 0.681], [0.0, 1.927, 0.681], [0.0, 5.781, 0.681], [-1.927, 1.927, 2.044], [-1.927, 5.781, 2.044], [-5.781, 5.781, 2.044], [-5.781, 9.634, 2.044], [-1.927, 3.854, 3.406], [-1.927, 7.708, 3.406], [-5.781, 7.708, 3.406], [1.927, 3.854, 3.406], [3.854, 3.854, 4.769], [0.0, 3.854, 4.769], [0.0, 7.708, 4.769], [-3.854, 7.708, 4.769], [-0.014, 1.926, 6.128], [0.01, 5.776, 6.142], [-3.855, 5.786, 6.14], [-3.838, 9.635, 6.127], [1.928, 1.928, 7.452], [-1.922, 5.779, 7.496], [-1.925, 9.618, 7.515], [-1.921, 1.941, 7.523], [-1.955, 3.863, 8.887], [-1.883, 7.7, 8.88], [-5.843, 7.727, 8.849], [2.0, 3.829, 8.855], [-3.828, 7.577, 10.141], [-0.012, 3.994, 10.158], [0.006, 7.7, 10.294], [-3.837, 11.534, 10.496], [-5.781, 9.632, 10.891], [-4.1, 5.808, 11.628], [0.233, 5.758, 11.657], [0.507, 3.124, 12.479], [-4.381, 8.399, 12.482], [2.518, 5.082, 13.044], [-6.376, 6.425, 13.038], [-3.83, 3.876, 13.242], [-0.659, 4.546, 14.197], [-3.189, 7.002, 14.223], [1.909, 1.896, 14.292], [0.045, 0.034, 15.062], [-2.451, 2.623, 15.122], [-5.112, 5.21, 15.141], [1.572, 4.161, 15.739], [-3.55, 9.286, 15.746], [-0.951, 6.743, 15.732], [-2.851, 4.849, 16.657], [-5.428, 7.426, 16.676], [-0.283, 2.267, 16.673], [0.356, 5.491, 17.76], [-2.214, 8.06, 17.745], [-4.78, 10.625, 17.744], [-1.626, 3.503, 18.683], [-4.197, 6.073, 18.682], [0.942, 0.934, 18.688], [-1.864, 5.837, 19.295], [-4.428, 8.408, 19.294], [0.708, 3.269, 19.298], [-3.846, 3.853, 20.228], [-6.413, 6.421, 20.231], [-1.276, 1.286, 20.234], [-0.636, 4.499, 21.303], [-3.204, 7.066, 21.301], [-5.769, 9.632, 21.303], [-2.507, 2.632, 22.244], [-5.07, 5.197, 22.238], [0.07, 0.053, 22.242], [-0.987, 6.723, 22.86], [-3.547, 9.281, 22.86], [1.584, 4.149, 22.849], [-2.854, 4.866, 23.791], [-5.401, 7.409, 23.789], [-0.283, 2.277, 23.768], [0.344, 5.487, 24.862], [-2.185, 8.074, 24.884], [-4.783, 10.626, 24.861]]}}, {"contact_face": "(110)", "contact_strains_percent": [2.6, 2.5], "area_angstrom2": 89.1, "formula": "Ga48P55Si30Zr37", "electron_barrier_eV": 1.28, "hole_barrier_eV": 0.96, "interface_energy_J_per_m2": 0.9, "rough_electron_barriers_at_the_semiconductors_upper_and_lower_faces_from_the_field_in_its_middle_eV": [1.2, 1.35], "k_mesh": [6, 2, 1], "largest_force_eV_per_angstrom": 0.104, "relaxation_settled": true, "thickest_mixed_layer_angstrom": 2.0, "contact_atoms": 67, "contact_atoms_over_3.6_angstrom_from_the_semiconductors": 38, "structure_from_the_learned_potential": {"lattice_angstrom": [[3.854, 3.854, 0.0], [-11.561, 11.561, 0.0], [2.421, -5.189, 37.453]], "species": ["Zr", "Zr", "Si", "Si", "Si", "Si", "Zr", "Zr", "Zr", "Zr", "Si", "Si", "P", "Si", "Zr", "Zr", "Zr", "Zr", "P", "P", "P", "P", "P", "P", "Ga", "Ga", "Ga", "Ga", "Ga", "Ga", "P", "P", "P", "P", "P", "P", "Ga", "Ga", "Ga", "Ga", "Ga", "Ga", "P", "P", "P", "P", "P", "P", "Ga", "Ga", "Ga", "Ga", "Ga", "Ga", "P", "P", "P", "P", "P", "P", "Ga", "Ga", "Ga", "Ga", "Ga", "Ga", "P", "P", "P", "P", "P", "P", "Ga", "Ga", "Ga", "Ga", "Ga", "Ga", "P", "P", "P", "P", "P", "P", "Ga", "Ga", "Ga", "Ga", "Ga", "Ga", "P", "P", "P", "P", "P", "P", "Ga", "Ga", "Ga", "Ga", "Ga", "Ga", "P", "P", "P", "P", "P", "P", "Ga", "Ga", "Ga", "Ga", "Ga", "Ga", "P", "Zr", "P", "P", "P", "P", "Zr", "Zr", "Zr", "Zr", "Si", "Si", "P", "Si", "Zr", "Zr", "Zr", "Zr", "Si", "Si", "Si", "Si", "Zr", "Zr", "Zr", "Zr", "Si", "Si", "Si", "Si", "Zr", "Zr", "Zr", "Zr", "Si", "Si", "Si", "Si", "Zr", "Zr", "Zr", "Zr", "Si", "Si", "Si", "Si", "Zr", "Zr", "Zr", "Zr", "Si", "Si", "Si", "Si", "Zr", "Zr"], "cartesian_positions_angstrom": [[-5.619, 11.263, -14.604], [0.145, 5.484, -14.522], [-2.44, 4.112, -14.182], [-8.2, 9.908, -14.175], [-3.774, 9.301, -13.965], [2.01, 3.505, -13.797], [-6.254, 8.107, -13.514], [-0.496, 2.274, -13.234], [-8.842, 12.517, -12.93], [-3.127, 6.778, -12.918], [-5.638, 5.656, -12.605], [-11.302, 11.292, -12.387], [-1.242, 4.823, -12.31], [-6.952, 10.688, -12.168], [0.038, 7.526, -11.843], [-5.6, 13.149, -11.82], [-4.3, 10.04, -11.431], [1.482, 4.1, -11.241], [-6.897, 8.7, -10.972], [-2.486, 8.233, -10.867], [-8.078, 13.712, -10.689], [-0.139, 2.064, -10.383], [-3.651, 5.745, -10.247], [0.055, 5.803, -9.962], [-5.74, 13.459, -9.088], [1.768, 1.865, -8.935], [-5.385, 9.597, -8.914], [-5.591, 5.743, -8.901], [-1.841, 2.07, -8.718], [-1.889, 5.761, -8.714], [-9.641, 11.506, -7.581], [-5.853, 11.559, -7.582], [1.961, 3.834, -7.527], [-5.819, 7.701, -7.551], [-1.927, 7.735, -7.447], [-1.905, 3.894, -7.329], [-7.762, 7.716, -6.173], [-7.718, 11.563, -6.156], [-0.026, 7.709, -6.076], [-3.896, 7.708, -6.135], [0.019, -0.014, -6.145], [0.071, 3.861, -6.097], [-7.708, 9.634, -4.769], [-7.708, 13.488, -4.769], [-3.854, 5.781, -4.769], [-3.854, 9.634, -4.769], [0.0, 1.927, -4.769], [0.0, 5.781, -4.769], [-5.781, 5.781, -3.406], [-5.781, 9.634, -3.406], [1.927, 5.781, -3.406], [-1.927, 5.781, -3.406], [-9.634, 9.634, -3.406], [1.927, 1.927, -3.406], [-5.781, 7.708, -2.044], [-5.781, 11.561, -2.044], [-1.927, 3.854, -2.044], [-1.927, 7.708, -2.044], [-9.634, 11.561, -2.044], [1.927, 3.854, -2.044], [0.0, 7.708, -0.681], [-3.854, 7.708, -0.681], [0.0, 0.0, -0.681], [0.0, 3.854, -0.681], [-3.854, 11.561, -0.681], [-7.708, 11.561, -0.681], [-3.854, 5.781, 0.681], [-3.854, 9.634, 0.681], [0.0, 1.927, 0.681], [0.0, 5.781, 0.681], [-7.708, 9.634, 0.681], [-7.708, 13.488, 0.681], [1.927, 5.781, 2.044], [-1.927, 5.781, 2.044], [-9.634, 9.634, 2.044], [1.927, 1.927, 2.044], [-5.781, 5.781, 2.044], [-5.781, 9.634, 2.044], [-1.927, 3.854, 3.406], [-1.927, 7.708, 3.406], [-9.634, 11.561, 3.406], [1.927, 3.854, 3.406], [-5.781, 7.708, 3.406], [-5.781, 11.561, 3.406], [0.0, 0.0, 4.769], [0.0, 3.854, 4.769], [-3.854, 11.561, 4.769], [-7.708, 11.561, 4.769], [0.0, 7.708, 4.769], [-3.854, 7.708, 4.769], [-0.001, 1.902, 6.159], [0.008, 5.765, 6.112], [-7.692, 9.647, 6.176], [-7.748, 13.485, 6.165], [-3.837, 5.795, 6.089], [-3.874, 9.644, 6.12], [-5.773, 5.901, 7.376], [-1.92, 5.77, 7.421], [1.911, 5.655, 7.491], [-9.662, 9.678, 7.518], [-5.746, 9.731, 7.566], [-9.666, 13.406, 7.595], [-1.848, 7.805, 8.652], [-1.93, 3.803, 8.749], [-5.753, 7.712, 8.9], [-5.699, 11.657, 8.919], [1.91, 3.784, 8.978], [-9.659, 11.502, 9.019], [-3.662, 7.793, 10.062], [0.02, 7.592, 10.038], [-0.094, 3.656, 10.198], [-7.601, 11.358, 10.334], [-7.723, 8.434, 10.346], [-7.75, 14.905, 10.49], [-0.695, 5.766, 11.302], [-5.735, 6.691, 11.503], [-0.517, 1.752, 11.715], [-4.315, 9.507, 11.751], [-3.871, 4.912, 12.106], [-9.641, 10.419, 12.36], [-2.578, 7.265, 12.616], [-8.212, 12.94, 12.654], [-6.99, 9.788, 12.827], [-1.311, 3.954, 13.069], [0.116, 6.38, 13.385], [-5.634, 12.265, 13.438], [0.837, 2.1, 13.501], [-5.154, 7.842, 13.815], [2.105, 4.576, 14.114], [-3.745, 10.392, 14.22], [-4.437, 5.214, 14.685], [-10.16, 11.113, 14.768], [-3.072, 7.859, 15.153], [-8.721, 13.677, 15.182], [-8.21, 9.213, 15.377], [-2.471, 3.38, 15.397], [-1.201, 5.868, 15.757], [-6.941, 11.711, 15.856], [-5.69, 8.552, 16.354], [0.124, 2.699, 16.193], [-4.42, 11.043, 16.793], [1.37, 5.183, 16.686], [-3.859, 6.557, 17.038], [-9.571, 12.399, 17.073], [-2.484, 9.169, 17.489], [3.362, 3.404, 17.487], [-3.165, 4.01, 17.934], [-8.91, 9.838, 17.986], [-1.794, 6.61, 18.35], [-7.534, 12.424, 18.428], [-1.181, 2.186, 18.601], [-6.991, 7.985, 18.714], [0.071, 4.664, 19.047], [-5.723, 10.471, 19.164], [-4.441, 7.311, 19.603], [1.357, 1.539, 19.602], [-3.188, 9.791, 20.056], [2.62, 4.02, 20.016], [-2.594, 5.351, 20.274], [-8.356, 11.147, 20.355], [-1.224, 7.945, 20.701], [-6.982, 13.733, 20.764], [-1.916, 2.801, 21.163], [-7.707, 8.596, 21.29], [-0.548, 5.407, 21.602], [-6.326, 11.205, 21.765], [0.027, 0.976, 21.932], [-5.746, 6.748, 21.948], [1.291, 3.448, 22.344], [-4.498, 9.211, 22.421]]}, "structure_relaxed_in_r2scan": {"lattice_angstrom": [[3.854, 3.854, 0.0], [-11.561, 11.561, 0.0], [2.484, -5.228, 37.484]], "species": ["Zr", "Zr", "Si", "Si", "Si", "Si", "Zr", "Zr", "Zr", "Zr", "Si", "Si", "P", "Si", "Zr", "Zr", "Zr", "Zr", "P", "P", "P", "P", "P", "P", "Ga", "Ga", "Ga", "Ga", "Ga", "Ga", "P", "P", "P", "P", "P", "P", "Ga", "Ga", "Ga", "Ga", "Ga", "Ga", "P", "P", "P", "P", "P", "P", "Ga", "Ga", "Ga", "Ga", "Ga", "Ga", "P", "P", "P", "P", "P", "P", "Ga", "Ga", "Ga", "Ga", "Ga", "Ga", "P", "P", "P", "P", "P", "P", "Ga", "Ga", "Ga", "Ga", "Ga", "Ga", "P", "P", "P", "P", "P", "P", "Ga", "Ga", "Ga", "Ga", "Ga", "Ga", "P", "P", "P", "P", "P", "P", "Ga", "Ga", "Ga", "Ga", "Ga", "Ga", "P", "P", "P", "P", "P", "P", "Ga", "Ga", "Ga", "Ga", "Ga", "Ga", "P", "Zr", "P", "P", "P", "P", "Zr", "Zr", "Zr", "Zr", "Si", "Si", "P", "Si", "Zr", "Zr", "Zr", "Zr", "Si", "Si", "Si", "Si", "Zr", "Zr", "Zr", "Zr", "Si", "Si", "Si", "Si", "Zr", "Zr", "Zr", "Zr", "Si", "Si", "Si", "Si", "Zr", "Zr", "Zr", "Zr", "Si", "Si", "Si", "Si", "Zr", "Zr", "Zr", "Zr", "Si", "Si", "Si", "Si", "Zr", "Zr"], "cartesian_positions_angstrom": [[-5.64, 11.26, -14.617], [0.138, 5.455, -14.513], [-2.469, 4.085, -14.186], [-8.216, 9.905, -14.183], [-3.82, 9.286, -13.976], [2.003, 3.497, -13.785], [-6.288, 8.092, -13.518], [-0.5, 2.251, -13.182], [-8.794, 12.488, -12.95], [-3.145, 6.747, -12.923], [-5.642, 5.63, -12.616], [-11.201, 11.282, -12.384], [-1.27, 4.808, -12.314], [-6.929, 10.664, -12.13], [0.031, 7.517, -11.828], [-5.585, 13.116, -11.801], [-4.298, 9.972, -11.432], [1.57, 4.073, -11.204], [-6.906, 8.618, -10.973], [-2.462, 8.214, -10.89], [-8.099, 13.717, -10.726], [-0.16, 2.06, -10.397], [-3.651, 5.722, -10.245], [0.076, 5.779, -9.952], [-5.716, 13.462, -9.06], [1.757, 1.855, -8.952], [-5.368, 9.631, -8.91], [-5.604, 5.776, -8.905], [-1.822, 2.082, -8.718], [-1.882, 5.768, -8.729], [-9.629, 11.511, -7.577], [-5.836, 11.567, -7.56], [1.951, 3.837, -7.543], [-5.804, 7.722, -7.544], [-1.921, 7.744, -7.461], [-1.913, 3.91, -7.33], [-7.75, 7.716, -6.172], [-7.709, 11.562, -6.153], [-0.033, 7.71, -6.08], [-3.89, 7.709, -6.14], [0.016, -0.02, -6.158], [0.069, 3.862, -6.103], [-7.708, 9.634, -4.769], [-7.708, 13.488, -4.769], [-3.854, 5.781, -4.769], [-3.854, 9.634, -4.769], [0.0, 1.927, -4.769], [0.0, 5.781, -4.769], [-5.781, 5.781, -3.406], [-5.781, 9.634, -3.406], [1.927, 5.781, -3.406], [-1.927, 5.781, -3.406], [-9.634, 9.634, -3.406], [1.927, 1.927, -3.406], [-5.781, 7.708, -2.044], [-5.781, 11.561, -2.044], [-1.927, 3.854, -2.044], [-1.927, 7.708, -2.044], [-9.634, 11.561, -2.044], [1.927, 3.854, -2.044], [0.0, 7.708, -0.681], [-3.854, 7.708, -0.681], [0.0, 0.0, -0.681], [0.0, 3.854, -0.681], [-3.854, 11.561, -0.681], [-7.708, 11.561, -0.681], [-3.854, 5.781, 0.681], [-3.854, 9.634, 0.681], [0.0, 1.927, 0.681], [0.0, 5.781, 0.681], [-7.708, 9.634, 0.681], [-7.708, 13.488, 0.681], [1.927, 5.781, 2.044], [-1.927, 5.781, 2.044], [-9.634, 9.634, 2.044], [1.927, 1.927, 2.044], [-5.781, 5.781, 2.044], [-5.781, 9.634, 2.044], [-1.927, 3.854, 3.406], [-1.927, 7.708, 3.406], [-9.634, 11.561, 3.406], [1.927, 3.854, 3.406], [-5.781, 7.708, 3.406], [-5.781, 11.561, 3.406], [0.0, 0.0, 4.769], [0.0, 3.854, 4.769], [-3.854, 11.561, 4.769], [-7.708, 11.561, 4.769], [0.0, 7.708, 4.769], [-3.854, 7.708, 4.769], [0.002, 1.905, 6.162], [0.008, 5.771, 6.106], [-7.692, 9.653, 6.168], [-7.746, 13.488, 6.161], [-3.84, 5.795, 6.093], [-3.874, 9.642, 6.113], [-5.782, 5.905, 7.384], [-1.916, 5.774, 7.422], [1.905, 5.668, 7.49], [-9.661, 9.687, 7.514], [-5.746, 9.752, 7.559], [-9.662, 13.419, 7.607], [-1.839, 7.808, 8.654], [-1.925, 3.812, 8.756], [-5.767, 7.734, 8.879], [-5.684, 11.667, 8.924], [1.894, 3.809, 8.979], [-9.674, 11.51, 9.025], [-3.682, 7.738, 9.994], [0.024, 7.613, 10.055], [-0.105, 3.651, 10.219], [-7.604, 11.262, 10.294], [-7.706, 8.47, 10.328], [-7.786, 14.893, 10.499], [-0.686, 5.777, 11.292], [-5.739, 6.72, 11.53], [-0.512, 1.774, 11.729], [-4.319, 9.319, 11.801], [-3.907, 4.94, 12.114], [-9.608, 10.441, 12.341], [-2.597, 7.244, 12.614], [-8.234, 12.913, 12.595], [-6.963, 9.772, 12.831], [-1.363, 3.983, 13.052], [0.075, 6.423, 13.409], [-5.65, 12.27, 13.42], [0.854, 2.139, 13.531], [-5.156, 7.859, 13.836], [2.079, 4.637, 14.109], [-3.748, 10.423, 14.21], [-4.459, 5.251, 14.703], [-10.187, 11.139, 14.739], [-3.08, 7.868, 15.159], [-8.726, 13.684, 15.13], [-8.206, 9.234, 15.379], [-2.502, 3.402, 15.399], [-1.21, 5.877, 15.774], [-6.942, 11.728, 15.853], [-5.707, 8.551, 16.361], [0.099, 2.699, 16.162], [-4.418, 11.037, 16.789], [1.358, 5.174, 16.679], [-3.873, 6.562, 17.054], [-9.573, 12.417, 17.045], [-2.484, 9.172, 17.499], [3.354, 3.399, 17.474], [-3.158, 4.014, 17.943], [-8.914, 9.844, 17.987], [-1.78, 6.601, 18.368], [-7.524, 12.415, 18.429], [-1.172, 2.184, 18.607], [-6.987, 7.987, 18.73], [0.092, 4.662, 19.055], [-5.705, 10.468, 19.167], [-4.44, 7.293, 19.619], [1.362, 1.515, 19.59], [-3.171, 9.767, 20.07], [2.636, 3.993, 20.012], [-2.582, 5.327, 20.295], [-8.341, 11.132, 20.372], [-1.204, 7.911, 20.714], [-6.962, 13.702, 20.777], [-1.88, 2.777, 21.176], [-7.66, 8.584, 21.32], [-0.509, 5.366, 21.622], [-6.266, 11.178, 21.797], [0.066, 0.932, 21.95], [-5.705, 6.716, 21.962], [1.344, 3.413, 22.364], [-4.459, 9.171, 22.436]]}}], "notes_on_the_results": {"notes": ["in cells 1 and 2 the two interfaces together are rich in the semiconductor's anions, as the search could choose among a face's endings and add atoms; a real contact with fewer to draw on could have another barrier", "in all of its cells the two crystals have mixed, so the interface isn't abrupt: the barrier there is that of the mixed layer found, and not of the contact's own crystal and face, and the interface energy includes the heat of that reaction, as far as this thin cell and short search let it go", "the search could add or remove atoms at the chemical potentials given, as if from a reservoir, and the interface energy includes what that gained; had the two crystals been their only source, with pure elements left over, the same cells would give 1.95 J/m², or less if those elements reacted in turn"]}, "run_times": ["structure search with the learned potential PET-MAD, 2 runs (125 to 170 atoms): 615 to 811 s each on 16 vCPUs (AMD EPYC).", "r²SCAN relaxation in our DFT code, 2 runs (125 to 170 atoms): 181 to 256 s each on 16 vCPUs (AMD EPYC, Intel Xeon).", "r²SCAN single point in our DFT code (125 atoms): 885 s on 16 vCPUs (AMD EPYC).", "r²SCAN single point in our DFT code (170 atoms): 152 s on 16 vCPUs (AMD EPYC)."]}